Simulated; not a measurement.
{"formula": "Ru6Ga5Ge", "space_group": "Cmmm", "property": "electric field gradients and quadrupole couplings", "method": {"name": "r²SCAN", "program": "dft", "known_error": "In our tests on 74 crystals, 83 quadrupole couplings of various elements lay typically 10% from the measured ones, and within 25% four times in five, though small ones can be far off."}, "notes": ["The gradients are for atoms at rest. Vzz is the tensor's principal value of largest size. A coupling is the size of eQVzz/h, for the isotope's tabulated quadrupole moment Q (Stone, IAEA, INDC(NDS)-0833, 2021). A site's number counts its element's sites in the structure's order."], "caution": "Some of these results are doubtful; see the notes after them.", "values": {"sites": {"Ru1": {"Vzz_1e21_V_per_m2": 0.68, "asymmetry": 0.35, "isotope": "101Ru", "quadrupole_coupling_size_MHz": 7.56, "highest_NQR_line_MHz": 2.22}, "Ru2": {"Vzz_1e21_V_per_m2": 0.78, "asymmetry": 0.89, "isotope": "101Ru", "quadrupole_coupling_size_MHz": 8.65, "highest_NQR_line_MHz": 2.33}, "Ga1": {"Vzz_1e21_V_per_m2": -1.9, "asymmetry": 0.21, "Vzz_axis": "along b", "isotope": "69Ga", "quadrupole_coupling_size_MHz": 7.87, "highest_NQR_line_MHz": 3.96}, "Ga2": {"Vzz_1e21_V_per_m2": 0.73, "asymmetry": 0.82, "Vzz_axis": "along b", "isotope": "69Ga", "quadrupole_coupling_size_MHz": 3.02, "highest_NQR_line_MHz": 1.67}, "Ga3": {"Vzz_1e21_V_per_m2": -0.53, "asymmetry": 0.31, "Vzz_axis": "along c", "isotope": "69Ga", "quadrupole_coupling_size_MHz": 2.19, "highest_NQR_line_MHz": 1.11}, "Ge": {"Vzz_1e21_V_per_m2": -0.27, "asymmetry": 0.43, "isotope": "73Ge", "quadrupole_coupling_size_MHz": 1.27, "highest_NQR_line_MHz": 0.208}}}, "structure": {"cell": {"a": 4.239, "b": 12.725, "c": 5.997}, "sites": [["Ru", "4k", 0, 0, 0.2571], ["Ru", "8n", 0, 0.336, 0.2503], ["Ga", "2b", 0.5, 0, 0], ["Ga", "4i", 0, 0.1665, 0], ["Ga", "4j", 0, 0.1707, 0.5], ["Ge", "2c", 0.5, 0, 0.5]], "relaxed_in": "r²SCAN", "starting_structure": "a calculated one from the Alexandria database"}, "ground_state": {"method": "r²SCAN", "program": "dft", "energy_above_hull_meV_per_atom": 0, "magnetic_order": "none"}, "notes_on_the_results": {"notes": ["By Löwdin's projections, Ga1's p orbital along the axis of Vzz holds 0.73 electrons, and the two across it 0.71 each on average; Ga2's p orbital along the axis of Vzz holds 0.71 electrons, and the two across it 0.72 each on average; Ga3's p orbital along the axis of Vzz holds 0.73 electrons, and the two across it 0.72 each on average. These counts move charge from anions to cations, so they compare only between sites with like neighbours, and to about 0.03 electron. In our tests an imbalance of under 0.2 electron followed the gradient poorly.", "At Ru1, Ru2 and Ge, a coarser mesh of k-points may change the gradient by up to a quarter, or by 0.04 × 10²¹ V/m² where it is small.", "Where the asymmetry is near 1, Vzz's sign and axis say little."]}, "run_times": {"this_property": ["r²SCAN single point with electric field gradients (12 atoms, 1,152 k-points): 20 s on 16 vCPUs (AMD EPYC).", "r²SCAN single point with electric field gradients (12 atoms, 540 k-points): 35 s on 4 vCPUs (AMD EPYC).", "r²SCAN single point (12 atoms, 540 k-points): 52 s on 4 vCPUs (AMD EPYC).", "Together these used 11 vCPU-minutes."]}}